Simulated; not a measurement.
{"formula": "SrY3In2", "space_group": "Pmc2_1", "property": "orbital make-up of the electronic states", "method": {"name": "r²SCAN, with Löwdin's projections of the states", "program": "our DFT code", "known_error": "In our tests on 61 crystals, our DFT code and VASP agreed within 0.05 eV on a centre and 1 point on a share nine times in ten, but another choice of orbitals often changes a share by 10 to 60% of itself, and typically moves a centre by 0.1 eV, or by 0.3 for an early metal's d and 0.7 for a metal's p."}, "notes": ["Our DFT code projects the states on free atoms' orbitals, made orthogonal by Löwdin's method, and our own script averages over energy, so counts and shares are approximate.", "A shell's centre is the mean energy of the middle 80% of its filled states, over all its element's atoms, and its marks are the means around their 10% and 90% points. Its count includes its share of the bonds, so a formally empty shell has one too.", "Energies are from the Fermi level, and states are counted down to −17 eV. A shell may have gaps between its marks, so its centre is a mean and needn't be a level. Weight in a distant band can pull a mark far out, and the centre too.", "Densities of states are of both spins, and are converged to about 5%, except beside narrow peaks and in dips. Those at the Fermi level are averaged over about 0.1 eV, so beside a steep edge they take in its tail.", "The rest of the states lies in shells that aren't named, such as most elements' outer s, or in no orbital, as between the atoms. Most metals' empty p shells aren't projected on, so their neighbours' counts and shares take in part of that weight.", "The empty d shell of Sr is projected on for the shares, and not for the counts.", "The d shells of Sr and Y are wide enough to take in part of the neighbours' states, so their weight in the filled states and at the Fermi level can be too high.", "These states are calculated without spin–orbit coupling, which would split In 5p.", "The remaining notes are on the crystal's structure and ground state.", "r²SCAN can give a metal moments that are too large, or that the real one lacks, and can choose the wrong order."], "structure": {"cell": {"a": 5.433, "b": 9.514, "c": 6.994}, "sites": [["Sr", "2a", 0, 0.0163, 0], ["Y", "2a", 0, 0.3357, 0.276], ["Y", "2b", 0.5, 0.1755, 0.7303], ["Y", "2b", 0.5, 0.487, 0.0084], ["In", "2a", 0, 0.3404, 0.7559], ["In", "2b", 0.5, 0.1706, 0.2512]], "relaxed_in": "r²SCAN", "starting_structure": "a calculated one from the Alexandria database"}, "values": {"filled_shells": {"Y 4d": {"electrons_per_atom": 2.0, "centre_eV": -1.42, "lower_mark_eV": -4.4, "upper_mark_eV": -0.3}, "In 5s": {"electrons_per_atom": 1.3, "centre_eV": -5.61, "lower_mark_eV": -6.3, "upper_mark_eV": -4.1}, "In 5p": {"electrons_per_atom": 2.8, "centre_eV": -1.54, "lower_mark_eV": -2.9, "upper_mark_eV": -0.6}}, "states_at_the_fermi_level_per_eV_per_atom": 0.52, "mean_states_per_eV_per_atom_in_ranges_from_the_fermi_level": {"−1.5 to 0 eV": 0.85, "−0.3 to 0 eV": 0.52, "0 to 0.3 eV": 0.64, "0 to 1.5 eV": 0.92}, "shares_at_the_fermi_level_percent": {"Y 4d": 77, "In 5p": 10, "Sr 4d": 7, "In 5s": 1, "the rest": 6}, "states_at_the_fermi_level_per_eV_per_atom_of_its_element": {"Sr 4d": 0.21, "Y 4d": 0.8, "In 5s": 0.008, "In 5p": 0.15}}, "ground_state": {"method": "r²SCAN", "program": "our DFT code", "energy_above_hull_meV_per_atom": 56, "magnetic_order": "antiferromagnetic"}, "notes_on_the_results": {"notes": ["Within 1.5 eV of the Fermi level the density of states, per eV and atom and averaged over about 0.1 eV, is highest (1.40) at −0.85 eV. It stays above half of that from −1.63 to −0.58 eV, which reaches beyond those 1.5 eV. Within 1.5 eV of the Fermi level it is lowest (0.34) at −0.35 eV."]}, "run_times": {"this_property": ["Our DFT code, r²SCAN single point with density of states, 2 runs (24 atoms, 105 k-points, 480-point k-mesh for the density of states, spin-polarised): 11 min each on 16 vCPUs (AMD EPYC).", "Of these, the runs added for the analysis of the shells (methods run: r²SCAN) used 3.0 vCPU-hours.", "Of these, the runs added for the analysis of the Fermi level (methods run: r²SCAN) used 2.8 vCPU-hours.", "A calculation may also rest on runs that weren't added for it."]}}